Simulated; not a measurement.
{"series": "CH3N(C)CH2* + O* → CH3N(C)CH* + OH*, on the clean faces of conductors", "what_changes": "the face", "about": "These values are gathered from the members' own records, and the series may have further members that aren't given here. A pair of members is compared in the methods that have both. The methods disagree on it if two put it in opposite orders, each by more than any stated margin, and it's otherwise too close to tell if one is within that margin. Signs are counted likewise. A percentage is null where the mean size is within the margin. Agreement between methods doesn't show that they're right.", "quantities": [{"quantity": "the reaction's energy, in eV", "methods_and_checks": ["Plane-wave PAW DFT. rev-vdW-DF2 made the structures and vibrations, from starts that learned potentials proposed, and r²SCAN+rVV10, optB88-vdW and RPBE are single points on those structures. optB88-vdW is close kin to rev-vdW-DF2, so their agreement shows little, and RPBE has no dispersion, so it binds large fragments too weakly. A star marks what is adsorbed. Each fragment is alone in its cell on a clean face, where a film that grows is crowded and rough. Energies are electronic, with no zero-point energy unless they say so. Against 9 binding energies of H, O and small molecules on Ru, Rh and Ir, derived from measurements, the mean absolute error was 0.33 eV (29% of the mean size) in rev-vdW-DF2, 0.49 (43%) in r²SCAN+rVV10, 0.33 (29%) in optB88-vdW and 0.29 (25%) in RPBE. In rev-vdW-DF2, all of them were too strong. RPBE's error is mostly that of NH₃ and two alkanes, which it binds too weakly or not at all. In rev-vdW-DF2, 7 differences between them of over 0.2 eV (0.61 on average) were 25% off, and 100% had the right sign. So rev-vdW-DF2 missed our pass mark (0.2 eV and 25%, with differences under 50% off and 85% right in sign). Trends between faces are barely tested. No measured case had a halogen, a precursor or a large ligand, or was on Mo or a compound."], "members": [{"member": "Ni(111)", "rev-vdW-DF2": 0.32, "r²SCAN+rVV10": 0.16, "optB88-vdW": 0.38, "RPBE": 0.4}, {"member": "Ru(0001)", "rev-vdW-DF2": 0.7, "r²SCAN+rVV10": 0.69, "optB88-vdW": 0.78, "RPBE": 0.73}, {"member": "W(110)", "rev-vdW-DF2": 0.83, "r²SCAN+rVV10": 0.78, "optB88-vdW": 0.92, "RPBE": 0.9}], "agreement": {"margin": 0.05, "all methods but RPBE": {"on_each_member's_sign": {"agree": 3, "disagree": 0}, "on_each_pair's_order": {"agree": 3, "disagree": 0}}, "all methods": {"on_each_member's_sign": {"agree": 3, "disagree": 0}, "on_each_pair's_order": {"agree": 3, "disagree": 0}}, "r²SCAN+rVV10 against rev-vdW-DF2": {"on_each_member's_sign": {"agree": 3, "disagree": 0}, "on_each_pair's_order": {"agree": 3, "disagree": 0}, "mean_difference": -0.0733, "mean_absolute_difference_as_percent_of_the_mean_size": 11.9, "mean_absolute_difference_in_changes_between_members_as_percent_of_their_mean_size": 29.4}, "optB88-vdW against rev-vdW-DF2": {"on_each_member's_sign": {"agree": 3, "disagree": 0}, "on_each_pair's_order": {"agree": 3, "disagree": 0}, "mean_difference": 0.0767, "mean_absolute_difference_as_percent_of_the_mean_size": 12.4, "mean_absolute_difference_in_changes_between_members_as_percent_of_their_mean_size": 5.9}, "RPBE against rev-vdW-DF2": {"on_each_member's_sign": {"agree": 3, "disagree": 0}, "on_each_pair's_order": {"agree": 3, "disagree": 0}, "mean_difference": 0.06, "mean_absolute_difference_as_percent_of_the_mean_size": 9.7, "mean_absolute_difference_in_changes_between_members_as_percent_of_their_mean_size": 9.8}}}, {"quantity": "the barrier, as the rise from the reactants to the highest of them, the top and the products, in eV", "methods_and_checks": ["Plane-wave PAW DFT. rev-vdW-DF2 made the structures and vibrations, from starts that learned potentials proposed, and r²SCAN+rVV10, optB88-vdW and RPBE are single points on those structures. optB88-vdW is close kin to rev-vdW-DF2, so their agreement shows little, and RPBE has no dispersion, so it binds large fragments too weakly. A star marks what is adsorbed. Each fragment is alone in its cell on a clean face, where a film that grows is crowded and rough. Energies are electronic, with no zero-point energy unless they say so. Against 15 barriers of small molecules on Ru, Rh, Ir and NiAl, derived from measurements (three are those of functionals that match molecular beams, one of them RPBE), the mean absolute error was 0.41 eV (46% of the mean size) in rev-vdW-DF2, 0.50 (55%) in r²SCAN+rVV10, 0.35 (39%) in optB88-vdW and 0.16 (18%) in RPBE. On average rev-vdW-DF2 put the 7 from the gas 0.56 eV (77%) too low, the 5 splittings on the surface 0.29 eV (31%) too low and the 3 recombinations 0.28 eV (22%) too high. In rev-vdW-DF2, 29 differences between them of over 0.2 eV (0.87 on average) were 58% off, and 86% had the right sign. So rev-vdW-DF2 missed our pass mark (0.2 eV and 25%, with differences under 50% off and 85% right in sign). RPBE met it. Trends between faces are barely tested. No measured case had a halogen, a precursor or a large ligand, or was on Mo or a silicide."], "members": [{"member": "Ni(111)", "rev-vdW-DF2": 1.38, "r²SCAN+rVV10": 1.5, "optB88-vdW": 1.42, "RPBE": 1.31}, {"member": "Ru(0001)", "rev-vdW-DF2": 1.59, "r²SCAN+rVV10": 1.73, "optB88-vdW": 1.65, "RPBE": 1.59}, {"member": "W(110)", "rev-vdW-DF2": 1.49, "r²SCAN+rVV10": 1.52, "optB88-vdW": 1.62, "RPBE": 1.61}], "agreement": {"margin": 0.05, "all methods but RPBE": {"on_each_member's_sign": {"agree": 3, "disagree": 0}, "on_each_pair's_order": {"agree": 1, "disagree": 0, "too_close_to_tell": 2}}, "all methods": {"on_each_member's_sign": {"agree": 3, "disagree": 0}, "on_each_pair's_order": {"agree": 1, "disagree": 0, "too_close_to_tell": 2}}, "r²SCAN+rVV10 against rev-vdW-DF2": {"on_each_member's_sign": {"agree": 3, "disagree": 0}, "on_each_pair's_order": {"agree": 2, "disagree": 0, "too_close_to_tell": 1}, "mean_difference": 0.0967, "mean_absolute_difference_as_percent_of_the_mean_size": 6.5, "mean_absolute_difference_in_changes_between_members_as_percent_of_their_mean_size": 52.4}, "optB88-vdW against rev-vdW-DF2": {"on_each_member's_sign": {"agree": 3, "disagree": 0}, "on_each_pair's_order": {"agree": 2, "disagree": 0, "too_close_to_tell": 1}, "mean_difference": 0.0767, "mean_absolute_difference_as_percent_of_the_mean_size": 5.2, "mean_absolute_difference_in_changes_between_members_as_percent_of_their_mean_size": 42.9}, "RPBE against rev-vdW-DF2": {"on_each_member's_sign": {"agree": 3, "disagree": 0}, "on_each_pair's_order": {"agree": 2, "disagree": 0, "too_close_to_tell": 1}, "mean_difference": 0.0167, "mean_absolute_difference_as_percent_of_the_mean_size": 4.3, "mean_absolute_difference_in_changes_between_members_as_percent_of_their_mean_size": 90.5}}}]}